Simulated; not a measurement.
{"property": "core-level binding energies and their shifts (XPS)", "surface": "bare NiAl(110)", "species": "ZnMe2 (dimethylzinc), adsorbed whole. Its Zn is bonded to 2 Al of the surface.", "structure_from": "r²SCAN+rVV10 in our DFT code relaxed it, after a search with a learned potential. It's the lowest structure found in which the adsorbate stays whole, but the search also met a lower product of a reaction. In that functional it lies at -0.52 eV from the clean slab and the free adsorbate.", "series": ["Core levels after adsorption of ZnMe2 on bare silicides and aluminides, changing the compound"], "slab": "The slab was cut from the bulk crystal, with 4 atomic layers. The lowest 2 are held at the bulk's places. Here its cell has 32 Ni, 32 Al, Zn, 2 C and 6 H in all, on 0.92 nm², which makes 1.08 of the added species per nm².", "definition": "A binding energy is the energy that takes one electron out of that atom's core shell, with the other electrons relaxed and the nuclei held, as in the main line of an X-ray photoelectron spectrum (XPS). It counts from the Fermi level. For a shift from a gas, the clean face's work function is added. A shift is this line less the other, so that a positive one is a higher binding energy. Its initial-state part is the change in the depth of the shell's Kohn–Sham level without a hole, and its final-state part is the rest, which is negative where the hole is better screened. Satellites, multiplets and vibrations are left out.", "method": "Plane-wave PAW DFT in VASP 6.6.1, in r²SCAN, RPBE and PBEsol, all on that one structure, with a cutoff of 450 eV, real-space projectors, Gaussian smearing of 0.15 eV, a Γ-centred 3×3 mesh, and the Coulomb kernel cut off across the vacuum. The PAW files are Ni, Al_GW, Zn, C and H. Each energy is the difference of two self-consistent total energies, with and without the hole (ΔSCF). The hole is spherical and has no spin, and the rest of the core is frozen. The runs have no spin. The electron goes to the Fermi level. Our own classical correction, for a charge and its mirror image with the calculated dipole, takes out the repulsion of the hole's periodic images. Charges are Bader's, from critic2, and count the hole's own. They're only a rough guide to a shift, since a hole makes its atom's basin swell, and the border between two atoms of one element moves easily. So a species' gain of Bader electrons overstates what the hole draws from the slab, most of all where its atom is bonded to the surface. A bond here is a distance within about 0.4 Å of the sum of two covalent radii.", "scale": "The calculation gives only differences, so each functional is made to match one measured line of each element, which no shift depends on: Zn 2p3/2 at 1021.8 eV from the Fermi level in zinc (as given by the X-Ray Data Booklet); C 1s at 290.84 eV in CH4 gas (as given by Wang and Chong, 2025); Al 2p3/2 at 72.7 eV from the Fermi level in aluminium (as given by Preobrajenski et al., 2021); Ni 2p3/2 at 852.8 eV from the Fermi level in NiAl (as given by Hsu et al., 1988).", "known_errors": "Our lab check was on faces of metals, clean and with atoms or small molecules. r²SCAN missed 19 measured shifts of the substrate's own top atoms by 0.07 eV on average, or 20% of their mean size (RPBE by 0.06 eV and PBEsol by 0.06 eV), and by 0.1 at most, and had the right sign in 15 of the 15 of 0.2 eV or more. It missed 34 binding energies by 0.20 eV on average, or 0.05% (RPBE by 0.26 eV and PBEsol by 0.27 eV), and by 0.7 at most. In a change of those from one species or surface to another it missed by 0.29 eV, or 23% of the changes' mean size. That met our own marks. It had no case like this one, with such a species on this sort of substrate, so these values' errors may be larger. The scale of Zn and Al is set in a metallic crystal, and carries over to other materials less well. On such scales r²SCAN's binding energies of gases were off from measurements by -0.1 to +0.1 eV for Sn, -1.2 to -0.3 eV for Ti, -1.1 to -0.3 eV for Cr, +0.3 to +0.4 eV for Fe and +0.2 to +0.9 eV for Co (at most 0.3%), and no other element was tested. A distance between such a line and another element's has that error too, and shifts between like compounds should be surer. On the molecules by which we chose the PAW files, r²SCAN's shifts differed on average from those of all-electron PySCF, whose whole core relaxes, by 0.14 eV for Zn (6%; 3 molecules; 0.29 eV in the final-state part alone), 0.05 eV for C (1%; 10 molecules; 0.03 eV in the final-state part alone), 0.15 eV for Al (6%; 6 molecules; 0.09 eV in the final-state part alone) and 0.08 eV for Ni (8%; 3 molecules; 0.23 eV in the final-state part alone). In tests on Al, Cu or Ru, a line moved by 0.02 eV on average and 0.07 at most with the holes twice as far apart, at the same coverage (6 holes, in PBEsol); by 0.01 eV on average and 0.02 at most with a finer k-mesh (6 holes, in PBEsol); by 0.04 eV on average and 0.14 at most with a cutoff of 600 eV and exact projectors (6 holes, in r²SCAN). At the top of a tall species the holes' distance moved one by 0.11 eV. No thicker slab of a metal was tested. No shift of a surface species from a free molecule was checked against measurements, and such a one also has the error of the face's vacuum level. The lines are for this coverage, and include the field of the species in the other cells. In three PBEsol tests outside metals, a quarter of the coverage moved a line by 0.14 to 0.37 eV, or 14 to 27% of the species' change to the vacuum level. A line also depends on its structure: bonds 0.02 Å shorter moved one molecule's Hf 4f by 0.22 eV.", "substrate": {"about": "Its own lines are of a hole in a supercell of 128 atoms of the bulk crystal, at the slab's calculated lattice. The scales' crystals have lattices of their own, so even a pure metal's line can differ a little from the one that sets its scale.", "binding_energy_eV": {"Ni 2p3/2": {"r²SCAN": 852.87, "RPBE": 852.87, "PBEsol": 852.87}, "Al 2p3/2": {"r²SCAN": 72.42, "RPBE": 72.48, "PBEsol": 72.46}}, "clean_face's_work_function_eV": {"r²SCAN": 4.83, "RPBE": 4.62, "PBEsol": 4.81}, "work_function_with_the_species_in_r²SCAN_eV": 4.68}, "lines": [{"line": "Zn 2p3/2", "atom": "Zn1", "which_is": "Zn in ZnMe2, bonded to 2 C, and to 2 Al of the surface", "atoms_like_it_with_itself": 1, "bond_lengths_ang": {"C": [1.98, 1.98], "surface Al": [2.69, 2.69]}, "height_over_the_clean_face's_outermost_heavy_atom_ang": 2.3, "binding_energy_eV": {"r²SCAN": 1021.19, "RPBE": 1021.22, "PBEsol": 1021.23}, "shifts": [{"from": "free ZnMe2's Zn bonded to 2 C", "eV": {"r²SCAN": -2.67, "RPBE": -2.73, "PBEsol": -2.62}, "initial-state_part_in_r²SCAN_eV": 0.59, "final-state_part_in_r²SCAN_eV": -3.26}], "in_r²SCAN": {"bader_charge_without_and_with_the_hole_e": [0.53, 0.79], "species'_gain_of_bader_electrons_with_the_hole": 0.75, "correction_for_the_hole's_images_already_included_eV": -0.02}}, {"line": "C 1s", "atom": "C2", "which_is": "C in ZnMe2, bonded to 3 H and Zn", "atoms_like_it_with_itself": 2, "bond_lengths_ang": {"H": [1.09, 1.09, 1.1], "Zn": [1.98]}, "height_over_the_clean_face's_outermost_heavy_atom_ang": 3.0, "binding_energy_eV": {"r²SCAN": 282.76, "RPBE": 282.88, "PBEsol": 282.92}, "shifts": [{"from": "free ZnMe2's C bonded to 3 H and Zn", "eV": {"r²SCAN": -1.97, "RPBE": -2.05, "PBEsol": -1.96}, "initial-state_part_in_r²SCAN_eV": 0.6, "final-state_part_in_r²SCAN_eV": -2.57}], "in_r²SCAN": {"bader_charge_without_and_with_the_hole_e": [-0.4, -1.22], "species'_gain_of_bader_electrons_with_the_hole": 0.47, "correction_for_the_hole's_images_already_included_eV": -0.09}}, {"line": "Al 2p3/2", "atom": "Al3", "which_is": "surface Al bonded to 6 Ni and 4 Al, and to Zn of the species", "atoms_like_it_with_itself": 2, "bond_lengths_ang": {"Ni": [2.49, 2.49, 2.49, 2.49, 2.56, 2.59], "Al": [2.85, 2.91, 2.93, 2.93], "species Zn": [2.69]}, "height_over_the_clean_face's_outermost_heavy_atom_ang": 0.0, "binding_energy_eV": {"r²SCAN": 72.39, "RPBE": 72.47, "PBEsol": 72.48}, "shifts": [{"from": "the substrate's own line", "eV": {"r²SCAN": -0.03, "RPBE": -0.01, "PBEsol": 0.02}, "initial-state_part_in_r²SCAN_eV": 0.21, "final-state_part_in_r²SCAN_eV": -0.24}], "in_r²SCAN": {"bader_charge_without_and_with_the_hole_e": [1.54, -0.04], "correction_for_the_hole's_images_already_included_eV": 0.0}}], "agreement_of_the_functionals": {"shifts_whose_sign_they_agree_on": 2, "shifts_whose_sign_they_disagree_on": 0, "other_shifts_within_0.1_eV_of_zero_in_one_or_more": 1, "their_mean_span": "0.08 eV, or 5% of the shifts' mean size"}, "clean_face's_top_atoms'_binding_energies_in_r²SCAN_eV": ["Al bonded to 6 Ni and 4 Al, 0.0 Å deep: 72.25", "Al bonded to 8 Ni and 6 Al, 2.1 Å deep: 72.27"], "structure": {"about": "In Å, with z along the outward normal. The atoms with lines are numbered, and the rest of the species and the slab's nearest atoms follow.", "cell_ang": [[11.43, 0.0, 0.0], [-5.715, 8.082, 0.0], [0.0, 0.0, 21.0]], "atoms": ["Zn1 0.00 0.00 0.00", "C2 -1.84 0.02 0.71", "Al3 1.46 0.01 -2.27", "C 1.84 -0.01 0.71", "H 2.44 0.86 0.44", "H 2.40 -0.92 0.46", "H 1.68 0.00 1.80", "H -2.40 0.92 0.47", "H -2.44 -0.86 0.44", "H -1.68 -0.01 1.79", "Ni 0.00 2.02 -2.47", "Ni 2.88 -2.01 -2.50", "Ni 2.88 2.03 -2.50", "Ni 0.00 -2.00 -2.47", "Ni 2.86 0.01 -4.41", "Ni 0.00 0.01 -4.41", "Al -1.46 0.01 -2.27", "Al 4.30 0.01 -2.30", "Al 1.43 2.03 -4.38", "Al 1.43 -2.01 -4.39", "Ni -2.88 -2.02 -2.50", "Ni -2.88 2.03 -2.50", "Al -4.30 0.01 -2.30"]}, "run_times": ["the ground state of a slab in VASP, in PBEsol and then RPBE and then r²SCAN (73 atoms): 1,096 s on 16 vCPUs (AMD EPYC).", "a core hole of a slab in VASP, in PBEsol and then RPBE and then r²SCAN, 3 runs (73 atoms): 1,010 to 1,638 s each on 16 vCPUs (AMD EPYC, Intel Xeon)."]}